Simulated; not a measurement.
{"formula": "Ga2Te5", "space_group": "C2/m", "property": "electronic permittivity and Born charges", "method": {"name": "HSE06 perturbation theory, with the ions held, on the structure from r²SCAN+rVV10", "program": "dft", "known_error": "In our tests of HSE06 on 19 crystals without moments, the electronic permittivity was typically 2% from the measured one, and at worst 35% too low."}, "notes": ["The indices and the reflectance, at normal incidence, hold well below the gap and above the vibrations, and the polarisability is by Clausius and Mossotti's relation. A single permittivity is a mean over directions, and the single index and the reflectance follow from the mean electronic permittivity. The principal indices are listed lowest first, and the birefringence is their spread.", "Tensors have x along a and y in the plane of a and b, and a Born tensor is that of the atom at its site's listed position, with a row for each direction of the field. An element's sites are numbered in the structure's order.", "The structure's stability wasn't tested in HSE06.", "The values leave out spin–orbit coupling.", "The remaining notes are on the crystal's structure and ground state.", "Without spin–orbit coupling, a narrow gap in r²SCAN+rVV10 of a compound of Sb, Te, Hg or Tl can be too wide as well as too narrow."], "caution": "Some of these results are doubtful; see the notes after them.", "structure": {"cell": {"a": 13.363, "b": 4.172, "c": 9.955, "beta": 126.14}, "sites": [["Ga", "4i", 0.3773, 0, 0.5954], ["Te", "2a", 0, 0, 0], ["Te", "4i", 0.1819, 0, 0.6084], ["Te", "4i", 0.4085, 0, 0.1226]], "relaxed_in": "r²SCAN+rVV10", "starting_structure": "a calculated one from the Alexandria database"}, "values": {"electronic_permittivity": 11.7, "refractive_index": 3.42, "principal_refractive_indices": [2.848, 3.264, 4.042], "birefringence": 1.194, "reflectance_below_the_gap": 0.3, "electronic_polarisability_Å3_per_formula_unit": 41.8, "electronic_permittivity_tensor": [[9.02, 0, -1.22], [0, 16.3, 0], [-1.22, 0, 9.74]], "born_charges_e": [{"site": "Ga", "mean": 2.42, "tensor": [[1.36, 0, -0.1], [0, 2.99, 0], [1.08, 0, 2.91]]}, {"site": "Te1", "mean": 3.43, "tensor": [[1.85, 0, -1.5], [0, 8.6, 0], [-2.67, 0, -0.18]]}, {"site": "Te2", "mean": -1.7, "tensor": [[-1.28, 0, 0.12], [0, -2.64, 0], [-0.38, 0, -1.18]]}, {"site": "Te3", "mean": -2.44, "tensor": [[-1.01, 0, 0.73], [0, -4.65, 0], [0.63, 0, -1.64]]}]}, "ground_state": {"method": "r²SCAN+rVV10", "program": "dft", "energy_above_hull_meV_per_atom": 7, "magnetic_order": "none"}, "notes_on_the_results": {"notes": ["The DFT code puts the error of ε∞ from its k-points at 0.34, or 2.9% of its mean, which is within the 5% that we allow.", "Light that passes straight through the layers has indices of 3.052 and 4.042, which differ by 0.990.", "Where the gap without exact exchange is narrow or closed, as it is here, HSE06's electronic permittivity can be far off.", "The remaining notes are on the crystal's structure and ground state.", "The crystal lies 7 meV per atom above another structure of this formula, one from the Materials Project in space group I4/m."]}, "run_times": {"this_property": ["HSE06 single point (7 atoms, 48 k-points): 20 s on 16 vCPUs (AMD EPYC).", "HSE06 DFPT permittivity and Born charges with their ground state (7 atoms, 48 k-points, 576-point k-mesh for the field's response in a reduced basis, 12-point k-mesh for the exact exchange in that response): 48 min on 32 vCPUs (Intel Xeon).", "Together these used 25 vCPU-hours."]}}